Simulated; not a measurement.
{"formula": "CsPa2F11", "space_group": "Ibam", "property": "orbital make-up of the electronic states", "method": {"name": "r²SCAN, with Löwdin's projections of the states", "program": "our DFT code", "known_error": "In our tests on 61 crystals, our DFT code and VASP agreed within 0.05 eV on a centre and 1 point on a share nine times in ten, but another choice of orbitals often changes a share by 10 to 60% of itself, and typically moves a centre by 0.1 eV, or by 0.3 for an early metal's d and 0.7 for a metal's p."}, "notes": ["Our DFT code projects the states on free atoms' orbitals, made orthogonal by Löwdin's method, and our own script averages over energy, so counts and shares are approximate.", "A shell's centre is the mean energy of the middle 80% of its filled states, over all its element's atoms, and its marks are the means around their 10% and 90% points. Its count includes its share of the bonds, so a formally empty shell has one too.", "What a shell has below the lowest energy that is counted, as in the 2s bands of N, O and F, is left out, so its count can be short.", "Energies are from the valence-band top, and states are counted down to −12 eV, or −17 for Cs 5p. A shell may have gaps between its marks, so its centre is a mean and needn't be a level. Weight in a distant band can pull a mark far out, and the centre too.", "In reality the 5f states of Pa are much changed by spin–orbit coupling and by correlation, which are left out, so their figures are only a rough guide.", "The shares of the highest filled and the lowest empty state are means over any states that are degenerate with them. Those within 0.3 eV can differ, since a flatter band nearby can outweigh that state.", "The rest of the states lies in shells that aren't named, such as most elements' outer s, or in no orbital, as between the atoms. Most metals' empty p shells aren't projected on, so their neighbours' counts and shares take in part of that weight.", "The empty d shell of Cs isn't projected on, so the other atoms' shares take in part of that weight.", "The d shell of Pa is wide enough to take in part of the neighbours' states, so its weight in the filled states can be too high.", "These states are calculated without spin–orbit coupling, which would split Cs 5p.", "The remaining notes are on the crystal's structure and ground state.", "Few compounds of Pa have been made, so a missing competing phase is likelier than usual.", "Where empty 5f levels set the gap, that in r²SCAN can be far narrower than a hybrid functional's, and we haven't tested it against measurement.", "With spin–orbit coupling a gap in r²SCAN is usually too narrow, so it needn't be nearer the real one than the gap without."], "values": {"filled_shells": {"Cs 5p": {"electrons_per_atom": 6.0, "centre_eV": -3.24, "lower_mark_eV": -3.6, "upper_mark_eV": -1.8}, "Pa 6d": {"electrons_per_atom": 1.2, "centre_eV": -2.33, "lower_mark_eV": -3.2, "upper_mark_eV": -1.5}, "Pa 5f": {"electrons_per_atom": 1.3, "centre_eV": -1.32, "lower_mark_eV": -2.3, "upper_mark_eV": -0.3}, "F 2p": {"electrons_per_atom": 5.4, "centre_eV": -1.31, "lower_mark_eV": -2.7, "upper_mark_eV": -0.3}}, "shares_within_0.3_eV_of_the_valence_band_top_percent": {"F 2p": 86, "Pa 5f": 4, "the rest": 10}, "shares_within_0.3_eV_of_the_conduction_band_bottom_percent": {"Pa 5f": 96, "F 2p": 2, "the rest": 1}, "shares_of_the_highest_filled_state_percent": {"F 2p": 85, "Pa 5f": 3, "the rest": 12}, "shares_of_the_lowest_empty_state_percent": {"Pa 5f": 97, "F 2p": 1, "Pa 6d": 1, "the rest": 1}}, "structure": {"cell": {"a": 8.563, "b": 10.878, "c": 14.143}, "sites": [["Cs", "4a", 0, 0, 0.25], ["Pa", "8j", 0.1398, 0.3191, 0], ["F", "4d", 0.5, 0, 0], ["F", "8j", 0.1346, 0.7163, 0], ["F", "16k", 0.0934, 0.1988, 0.1103], ["F", "16k", 0.2485, 0.4209, 0.105]], "relaxed_in": "r²SCAN", "starting_structure": "a calculated one from the Alexandria database"}, "ground_state": {"method": "r²SCAN", "program": "our DFT code", "energy_above_hull_meV_per_atom": 24, "magnetic_order": "none"}, "notes_on_the_results": {"notes": ["The highest energy at which Cs 5p holds most of the states is −3.31 eV, with no empty range between that and the next filled states."]}, "run_times": {"this_property": ["Our DFT code, r²SCAN single point with density of states (28 atoms, 4×4×4 k-mesh, 8×8×8 k-mesh for the density of states): 1.9 min on 16 vCPUs (Intel Xeon)."]}}